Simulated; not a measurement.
{"formula": "K3Dy2ErO6", "space_group": "C2/m", "property": "refractive index and optical absorption", "method": {"name": "r²SCAN by independent particles, moved to HSE06's gap, without excitons, local fields, phonons or spin–orbit coupling", "program": "our DFT code", "known_error": "We have no test with 4f electrons held in the core, and in our tests on 54 other crystals with direct gaps over 1.2 eV, it missed the refractive index measured below the gap by 3% on average."}, "notes": ["The 4f electrons of Dy and Er are held in the core, so every transition from or to them is missing, and the real crystal can absorb light below these onsets.", "Coordinates of k are in the reciprocal axes of the conventional cell.", "The remaining notes are on the crystal's structure and ground state.", "Dy and Er are calculated as trivalent, with their 4f electrons held in the core, so those moments and levels are left out. Their PAW files are pslibrary's, regenerated with an added f projector that was set by agreement with VASP.", "The gap in r²SCAN is usually too narrow, but the 4f levels that are left out, above all Pr's and Tb's, can really lie inside a wide gap, and make the real one narrower still."], "values": {"refractive_index_at_long_wavelengths": 1.8, "electronic_permittivity": 3.26, "refractive_index_at_589_nm": 1.83, "refractive_index_at_589_nm_by_polarisation": {"perpendicular to the ab plane": 1.78, "along a": 1.86, "along b": 1.86}, "birefringence_at_long_wavelengths": 0.071, "birefringence_at_589_nm": 0.076, "abbe_number": 43, "onset_of_direct_absorption_at_1_per_μm_eV": 5.75, "onset_above_band_gap_eV": 0.19, "onset_of_direct_absorption_at_10_per_μm_eV": 5.88, "direct_absorption_at_589_nm_per_μm": 0, "efficiency_of_an_ideal_solar_cell_0.5_μm_thick_by_direct_absorption_percent": 0.0}, "structure": {"cell": {"a": 5.955, "b": 10.314, "c": 6.5, "beta": 107.78}, "sites": [["K", "2a", 0, 0, 0], ["K", "4g", 0, 0.3337, 0], ["Dy", "4h", 0, 0.1667, 0.5], ["Er", "2d", 0, 0.5, 0.5], ["O", "4i", 0.2314, 0, 0.6856], ["O", "8j", 0.2271, 0.3348, 0.6857]], "relaxed_in": "r²SCAN", "starting_structure": "a calculated one from the Alexandria database"}, "ground_state": {"method": "r²SCAN", "program": "our DFT code", "energy_above_hull_meV_per_atom": 1, "magnetic_order_without_4f_moments": "none"}, "notes_on_the_results": {"notes": ["Every transition is moved up by 1.02 eV, which makes the least direct gap 5.66 eV, as in HSE06. The band gap in HSE06 is 5.56 eV, and without phonons nothing is absorbed between the two.", "The transition across r²SCAN's least direct gap, at the zone-boundary point k = (0.5, 0.5, −0.5), is forbidden or nearly so: its Kane energy 2|p|²/m is under 0.01 eV. The first transition at that point whose mean Kane energy is 1 eV or more lies 0.13 eV higher.", "Up to 13 eV, the mean ε₂, smoothed by 0.1 eV, has 5 peaks, of which the lowest in energy and the most prominent are 2.9 at 7.0 eV, 2.9 at 8.4 eV, 4.1 at 10.2 eV and 4.0 at 11.8 eV.", "The onsets share the error of HSE06's gap. In our tests on crystals other than halides to which it gave 4 to 6 eV, HSE06 missed 14 measured band gaps by 0.4 eV on average, nearly always too narrow, and 28 edges of absorption by as much, either way."]}, "run_times": {"this_property": ["Our DFT code, HSE06 single point with band energies (12 atoms, 30 k-points, bands at 6 k-points): 81 s on 16 vCPUs (Intel Xeon).", "Our DFT code, r²SCAN single point with independent-particle optics (12 atoms, 100 k-points, 103 bands, k·p interpolation between the k-points): 1.7 min on 4 vCPUs (Intel Xeon).", "Our DFT code, r²SCAN single point with independent-particle optics (12 atoms, 100 k-points, 1 k-point for the optics, 40 empty bands): 28 s on 4 vCPUs (Intel Xeon).", "Together these used 30 vCPU-minutes."]}}